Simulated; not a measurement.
{"formula": "Ba4OF6", "space_group": "P6_3mc", "property": "relaxed structure and formation energy", "method": {"name": "r²SCAN", "program": "dft", "known_error": "On oxides and halides in our tests, it missed measured formation enthalpies by 0.07 eV per atom and volumes by 1% on average. Its competing phases and elements may have used any of our builds. Put on one zero, their energies agreed within 0.13 meV per atom in nine of ten, but about one magnetic run in fifty ended in another state."}, "notes": ["A learned potential took the relaxation's first steps, and DFT finished it. No distortion of lower symmetry was looked for, except any that an order of spins or orbitals brings, so the crystal may be unstable against one.", "The hull is built from a list of measured and predicted phases of these elements, in the same method. Most of those were relaxed by a learned potential and then loosely by DFT, which in a few left the potential's cell as it was.", "A label such as Ba1 counts that element's sites, in the structure's order.", "The formation energy is relative to bcc Ba, O₂ molecules and F₂ molecules.", "The relaxed crystal is itself among the listed phases, one from the Materials Project.", "The gap of a halide in r²SCAN is typically 25 to 35% too narrow, by our tests."], "structure": {"cell": {"a": 8.822, "c": 6.568}, "sites": [["Ba", "2b", "1/3", "2/3", 0], ["Ba", "6c", 0.1836, 0.8164, 0.4858], ["O", "2b", "1/3", "2/3", 0.3734], ["F", "6c", 0.1502, 0.8498, 0.079], ["F", "6c", 0.4677, 0.5323, 0.7436]], "relaxed_in": "r²SCAN", "before_relaxation": {"source": "a calculated one from the Alexandria database", "space_group": "P6_3mc", "cell": {"a": 8.943, "c": 6.742}, "sites": [["Ba", "2b", "1/3", "2/3", 0], ["Ba", "6c", 0.1837, 0.8163, 0.4854], ["O", "2b", "1/3", "2/3", 0.3685], ["F", "6c", 0.1484, 0.8516, 0.0855], ["F", "6c", 0.4644, 0.5356, 0.7425]]}}, "values": {"formation_energy_eV_per_atom": -3.869, "energy_above_hull_meV_per_atom": 55, "cohesive_energy_eV_per_atom": 5.35, "band_gap_eV": 4.27, "gap_is_direct": false, "least_direct_gap_eV": 4.34, "density_g_per_cm3": 5.1, "volume_Å3_per_atom": 20.12, "magnetic_order": "none", "dimensions_of_bonding": 3, "is_polar": true, "nearest_neighbours_Å": {"Ba–O": 2.4, "Ba–F": 2.65}, "neighbours": {"Ba1": "1 O at 2.45 Å and 6 F (3 at 2.65 and 3 at 2.85 Å) [3 more F at 3.44 Å]", "Ba2": "1 O at 2.40 Å and 7 F (5 at 2.66 to 2.76 and 2 at 3.17 Å)", "O": "4 Ba (3 at 2.40 and 1 at 2.45 Å)", "F1": "4 Ba (2 at 2.66, 1 at 2.72 and 1 at 2.85 Å)", "F2": "5 Ba (1 at 2.65, 2 at 2.76 and 2 at 3.17 Å)"}, "shortest_distances_of_other_pairs_Å": {"Ba–Ba": 3.93}, "lowest_mixture_of_other_formulas": [{"formula": "BaF2", "space_group": "Fm-3m", "share_of_atoms": 0.818, "formation_energy_eV_per_atom": -4.183, "structure_is_from": "the Materials Project"}, {"formula": "BaO", "space_group": "Fm-3m", "share_of_atoms": 0.182, "formation_energy_eV_per_atom": -2.759, "structure_is_from": "the Materials Project"}], "energy_above_that_mixture_meV_per_atom": 55}, "notes_on_the_results": {"notes": ["Through its 1 O and 6 F, Ba1 shares edges with 12 Ba. Through its 1 O and 7 F, Ba2 shares faces with 2 Ba, edges with 8 Ba, and corners with 6 Ba.", "Another structure of this formula, one from the Materials Project in space group P4_2/nmc, lies 30 meV per atom below the crystal. That structure has a formation energy of −3.900 eV per atom and 21.5 Å³ per atom, and is listed with 22 atoms in its primitive cell. On its own mesh of k-points, that structure's gap is 4.0 eV in r²SCAN.", "No moments survive from a start with parallel spins.", "The band gap is indirect, from H to Γ. The least direct gap lies at Γ."]}, "run_times": {"relaxation_and_ground_state": ["The learned potential PET-MAD, first guess at the structure, which DFT may not use (22 atoms): 10 s on 4 vCPUs (Intel Xeon).", "r²SCAN single point, 2 runs (22 atoms): 34 s (150 k-points) and 35 s (36 k-points, spin-polarised) on 4 vCPUs (AMD EPYC).", "r²SCAN relaxation (22 atoms, 36 k-points, 4 steps): 12 s on 16 vCPUs (AMD EPYC).", "r²SCAN single point with band energies (22 atoms, 36 k-points, bands at 45 k-points): 15 s on 16 vCPUs (AMD EPYC).", "r²SCAN single point with band energies (22 atoms, 36 k-points, bands at 18 k-points): 29 s on 4 vCPUs (AMD EPYC).", "Together these used 14 vCPU-minutes."]}}